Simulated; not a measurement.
{"formula": "Sr12Au5In", "space_group": "Immm", "property": "relaxed structure and formation energy", "method": {"name": "r²SCAN", "program": "dft", "known_error": "On alloys and other crystals with few anions or none in our tests, it missed measured formation enthalpies by 0.05 eV per atom and volumes by 1.5% on average. Its competing phases and elements may have used any of our builds. Put on one zero, their energies agreed within 0.13 meV per atom in nine of ten, but about one magnetic run in fifty ended in another state."}, "notes": ["A learned potential took the relaxation's first steps, and DFT finished it. No distortion of lower symmetry was looked for, except any that an order of spins or orbitals brings, so the crystal may be unstable against one.", "The values with spin–orbit coupling rest on a further run, with no atom moved. All the others leave it out.", "The hull is built from a list of measured and predicted phases of these elements, in the same method. Most of those were relaxed by a learned potential and then loosely by DFT, which in a few left the potential's cell as it was.", "In our tests the cohesive energies of 22 transition metals missed by 0.4 eV per atom on average, and a compound carries its elements' errors in proportion.", "The states at the Fermi level are averaged over about 0.1 eV.", "A label such as Sr1 counts that element's sites, in the structure's order.", "The formation energy is relative to fcc Sr (ferromagnetic in r²SCAN, unlike the real metal; the moments lower that metal by about 8 meV per Sr atom), fcc Au and tetragonal In.", "Our list of phases has no other structure of this formula, so none was compared."], "structure": {"cell": {"a": 10.264, "b": 10.958, "c": 11.671}, "sites": [["Sr", "8l", 0, 0.1848, 0.2388], ["Sr", "8m", 0.3114, 0, 0.3392], ["Sr", "8n", 0.2815, 0.1743, 0], ["Au", "2a", 0, 0, 0], ["Au", "4g", 0, 0.3286, 0], ["Au", "4j", 0.5, 0, 0.1268], ["In", "2c", 0.5, 0.5, 0]], "relaxed_in": "r²SCAN", "before_relaxation": {"source": "a calculated one from the Alexandria database", "space_group": "Immm", "cell": {"a": 10.319, "b": 10.915, "c": 11.767}, "sites": [["Sr", "8l", 0, 0.1874, 0.2404], ["Sr", "8m", 0.3098, 0, 0.3381], ["Sr", "8n", 0.2806, 0.1758, 0], ["Au", "2a", 0, 0, 0], ["Au", "4g", 0, 0.3293, 0], ["Au", "4j", 0.5, 0, 0.1274], ["In", "2c", 0.5, 0.5, 0]]}}, "values": {"formation_energy_eV_per_atom": -0.527, "energy_above_hull_meV_per_atom": 45, "cohesive_energy_eV_per_atom": 2.81, "band_gap_eV": 0.0, "states_at_fermi_level_per_eV_per_atom": 0.75, "unenhanced_sommerfeld_coefficient_mJ_per_K2_per_mol_of_atoms": 1.77, "density_g_per_cm3": 5.44, "volume_Å3_per_atom": 36.46, "magnetic_order": "none", "formation_energy_with_spin_orbit_eV_per_atom": -0.53, "band_gap_with_spin_orbit_eV": 0.0, "states_at_fermi_level_with_spin_orbit_per_eV_per_atom": 0.86, "dimensions_of_bonding": 3, "is_polar": false, "nearest_neighbours_Å": {"Au–Au": 2.96, "Sr–Au": 3.15, "Sr–In": 3.66}, "neighbours": {"Sr1": "3 Au (1 at 3.20, 1 at 3.45 and 1 at 3.79 Å), 1 In at 3.66 Å and 9 Sr at 3.96 to 4.09 Å", "Sr2": "3 Au (1 at 3.15 and 2 at 3.29 Å), 1 In at 3.71 Å and 8 Sr at 3.75 to 4.14 Å", "Sr3": "4 Au (2 at 3.30, 1 at 3.35 and 1 at 3.46 Å), 7 Sr at 3.82 to 4.14 Å and 1 In at 4.22 Å", "Au1": "8 Sr (4 at 3.45 and 4 at 3.46 Å) and 2 Au at 3.60 Å", "Au2": "8 Sr (2 at 3.20, 4 at 3.29 and 2 at 3.35 Å) and 1 Au at 3.60 Å", "Au3": "1 Au at 2.96 Å and 8 Sr (2 at 3.15, 4 at 3.30 and 2 at 3.79 Å)", "In": "12 Sr (4 at 3.66, 4 at 3.71 and 4 at 4.22 Å) [icosahedron]"}, "lowest_mixture_of_other_formulas": [{"formula": "Sr7Au3", "space_group": "Pnma", "share_of_atoms": 0.556, "formation_energy_eV_per_atom": -0.539, "structure_is_by_analogy": true}, {"formula": "Sr5Au2In", "space_group": "I4/mcm", "share_of_atoms": 0.444, "formation_energy_eV_per_atom": -0.613, "structure_is_from": "Alexandria"}], "energy_above_that_mixture_meV_per_atom": 45}, "notes_on_the_results": {"notes": ["The Sr₇Au₃ in the mixture lies 2 meV per atom below a measured form, which is in space group P6_3mc (COD 1510514).", "No moments survive from a start with parallel spins."]}, "run_times": {"relaxation_and_ground_state": ["The learned potential PET-MAD, first guess at the structure, which DFT may not use (18 atoms): 10 s on 4 vCPUs (AMD EPYC).", "r²SCAN single point, 2 runs (18 atoms): 13 s (72 k-points, light settings) and 83 s (16 k-points, spin-polarised) on 4 vCPUs (AMD EPYC).", "r²SCAN single point (18 atoms, 72 k-points, spin-polarised, light settings): 44 s on 16 vCPUs (Intel Xeon).", "r²SCAN relaxation, 2 runs (18 atoms): 13 s (72 k-points, 5 steps) and 25 s (144 k-points, 3 steps) on 16 vCPUs.", "r²SCAN single point with band energies (18 atoms, 72 k-points, bands at 92 k-points): 71 s on 16 vCPUs (Intel Xeon).", "r²SCAN single point with density of states (18 atoms, 3×3×3 k-mesh, 6×6×6 k-mesh for the density of states): 27 s on 16 vCPUs (Intel Xeon).", "r²SCAN+SOC single point with density of states (18 atoms, 3×3×3 k-mesh, 6×6×6 k-mesh for the density of states): 8.0 min on 16 vCPUs (Intel Xeon).", "Together these used 3.1 vCPU-hours."]}}